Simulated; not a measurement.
{"formula": "Na2ZnSiO4", "space_group": "Pna2_1", "property": "dielectric response", "method": {"name": "r²SCAN perturbation theory, at 0 K", "program": "dft", "known_error": "In our tests against measurements, in r²SCAN, electronic permittivities of main-group and closed-shell compounds were typically 4% too high (65 crystals), and static ones under 20 were 4% off (85, mostly measured at room temperature)."}, "notes": ["The indices and the reflectance, at normal incidence, hold well below the gap and above the vibrations, and the polarisability is by Clausius and Mossotti's relation. A single permittivity is a mean over directions, and the single index and the reflectance follow from the mean electronic permittivity. The principal indices are listed lowest first, and the birefringence is their spread.", "Tensors have x along a and y in the plane of a and b, and a Born tensor is that of the atom at its site's listed position, with a row for each direction of the field. An element's sites are numbered in the structure's order.", "The listed frequencies are harmonic, at Γ and transverse, with each degenerate set given once. Stability away from Γ wasn't calculated.", "The static permittivity is for a cell that keeps its shape, so it leaves out any part from a piezoelectric strain.", "The remaining notes are on the crystal's structure and ground state.", "The gap in r²SCAN is typically 20 to 30% too narrow, by our tests."], "values": {"static_permittivity": 7.47, "electronic_permittivity": 2.63, "ionic_permittivity": 4.84, "refractive_index": 1.62, "principal_refractive_indices": [1.612, 1.622, 1.629], "birefringence": 0.017, "reflectance_below_the_gap": 0.056, "electronic_polarisability_Å3_per_formula_unit": 8.42, "static_permittivity_tensor": [[6.43, 0, 0], [0, 10.9, 0], [0, 0, 5.06]], "electronic_permittivity_tensor": [[2.65, 0, 0], [0, 2.63, 0], [0, 0, 2.6]], "born_charges_e": [{"site": "Na1", "mean": 1.08, "tensor": [[1.05, -0.01, 0.03], [-0.04, 1.11, 0.03], [-0.01, 0.02, 1.08]]}, {"site": "Na2", "mean": 1.03, "tensor": [[1.02, -0.01, 0], [-0.03, 1.04, 0], [-0.02, -0.01, 1.01]]}, {"site": "Zn", "mean": 1.99, "tensor": [[2.03, -0.06, -0.08], [0.06, 1.98, 0.1], [0.13, -0.1, 1.96]]}, {"site": "Si", "mean": 2.89, "tensor": [[2.94, 0.06, -0.32], [-0.04, 2.87, -0.32], [0.28, 0.33, 2.86]]}, {"site": "O1", "mean": -1.76, "tensor": [[-2.39, -0.22, 0.3], [-0.22, -1.32, 0.03], [0.47, 0.14, -1.58]]}, {"site": "O2", "mean": -1.74, "tensor": [[-1.28, -0.15, -0.04], [-0.14, -2.36, -0.31], [-0.18, -0.44, -1.59]]}, {"site": "O3", "mean": -1.74, "tensor": [[-1.37, 0.14, -0.18], [0.2, -1.98, 0.57], [-0.31, 0.45, -1.88]]}, {"site": "O4", "mean": -1.74, "tensor": [[-2.01, 0.04, 0.59], [0.05, -1.35, -0.13], [0.49, -0.2, -1.87]]}], "infrared_active_frequencies_cm-1": [59, 59, 71, 86, 95, 100, 117, 122, 125, 126, 132, 146, 163, 176, 180, 183, 185, 185, 200, 204, 208, 214, 225, 236, 247, 251, 255, 259, 261, 266, 266, 278, 291, 295, 310, 311, 342, 343, 348, 353, 358, 364, 374, 378, 385, 459, 460, 463, 520, 527, 528, 532, 538, 539, 558, 580, 585, 851, 851, 858, 875, 882, 886, 893, 898, 903, 903, 966, 994], "permittivity_that_each_adds": [0.14, 0.01, 0.15, 0.0, 0.06, 1.67, 0.0, 0.0, 0.0, 0.02, 0.0, 0.02, 0.05, 0.02, 0.0, 0.01, 0.0, 0.01, 0.01, 0.01, 0.05, 0.01, 0.2, 0.0, 0.33, 0.03, 0.09, 0.21, 0.01, 0.04, 0.12, 0.0, 0.22, 0.3, 0.0, 0.02, 0.0, 0.0, 0.08, 0.1, 0.01, 0.0, 0.01, 0.0, 0.0, 0.03, 0.05, 0.0, 0.01, 0.04, 0.0, 0.05, 0.02, 0.0, 0.12, 0.0, 0.0, 0.01, 0.0, 0.01, 0.02, 0.12, 0.03, 0.15, 0.01, 0.11, 0.04, 0.01, 0.0], "other_optical_frequencies_cm-1": [81, 85, 93, 120, 142, 163, 179, 198, 216, 236, 260, 276, 331, 358, 361, 380, 473, 525, 554, 563, 856, 893, 898, 949], "highest_polar_longitudinal_frequency_cm-1": 997}, "structure": {"cell": {"a": 10.816, "b": 5.229, "c": 7.087}, "sites": [["Na", "4a", 0.0921, 0.2525, 0], ["Na", "4a", 0.1571, 0.7883, 0.2468], ["Zn", "4a", 0.1564, 0.7982, 0.7493], ["Si", "4a", 0.094, 0.3034, 0.498], ["O", "4a", 0.0533, 0.7623, 0.9727], ["O", "4a", 0.1094, 0.6132, 0.5248], ["O", "4a", 0.1455, 0.1649, 0.689], ["O", "4a", 0.1694, 0.2196, 0.3067]], "relaxed_in": "r²SCAN", "starting_structure": "a calculated one from the Materials Project"}, "ground_state": {"method": "r²SCAN", "program": "dft", "energy_above_hull_meV_per_atom": 0, "magnetic_order": "none"}, "notes_on_the_results": {"notes": ["Of the 4.84 that the ions add to the mean permittivity, 1.67 comes from the vibration at 100 cm⁻¹ (kinetic energy 63% Na and 30% O). The lowest vibration that adds 0.1 or more is at 59 cm⁻¹ (33% Zn, 33% Na and 33% O), and adds 0.14. The polar vibrations' mean frequency, weighted by what each adds and taken over inverse squares, is 131 cm⁻¹.", "The lowest optical vibration's kinetic energy is 33% Zn, 33% Na and 33% O, and the highest one's 59% O and 40% Si."]}, "run_times": {"this_property": ["r²SCAN DFPT Γ-point phonons, permittivity and Born charges with their ground state (32 atoms, 36 k-points, further k-points of its own for the field's response): 3.0 min on 16 vCPUs (Intel Xeon)."]}}